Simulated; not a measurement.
{"formula": "ScSiSe3", "space_group": "R-3", "property": "band gap under pressure", "method": {"name": "r²SCAN+rVV10, from cells of slightly less and more volume with the shape and atoms relaxed, at 0 K", "program": "dft", "known_error": "In our tests of r²SCAN on nine mostly stiff crystals without moments, the gap's dE/d ln V was on average 1.0 eV from the measured one and its dE/dP 7 meV per GPa, though a soft crystal's error per GPa can be many times that."}, "notes": ["Its molecules, chains or layers are only weakly bound to one another, so the modulus, and any slope per GPa, is rough.", "The remaining notes are on the crystal's structure and ground state.", "The gap in r²SCAN+rVV10 is typically 20 to 30% too narrow, by our tests."], "caution": "Some of these results are doubtful; see the notes after them.", "values": {"gap_slope_with_pressure_meV_per_GPa": -41.8, "gap_slope_with_log_volume_eV": 1.12, "least_direct_gap_slope_with_log_volume_eV": 0.89, "hydrostatic_bulk_modulus_GPa": 26.7}, "structure": {"cell": {"a": 6.492, "c": 19.975}, "sites": [["Sc", "6c", 0, 0, 0.1664], ["Si", "6c", 0, 0, 0.4437], ["Se", "18f", -0.0004, 0.34, 0.5857]], "relaxed_in": "r²SCAN+rVV10", "starting_structure": "a guess, made by putting other elements into another crystal's structure, and relaxing or resizing it with learned potentials"}, "ground_state": {"method": "r²SCAN+rVV10", "program": "dft", "energy_above_hull_meV_per_atom": 0, "band_gap_eV": 1.46, "magnetic_order": "none"}, "notes_on_the_results": {"notes": ["With 2% less and more volume (steps of 0.02 in ln V), and the shape and atoms relaxed, the pressure changes by +0.59 and −0.47 GPa, which is a bulk modulus of 26.7 GPa. Each 1% of volume changes a by 0.14% and c by 0.71%.", "The r²SCAN+rVV10 gap changes by −23 meV when squeezed and by +22 meV when stretched, so dE/d ln V is 1.12 eV and dE/dP is −41.8 meV per GPa.", "The least direct gap changes by −19 meV when squeezed and by +17 meV when stretched, so its dE/d ln V is 0.89 eV and its dE/dP is −33.4 meV per GPa.", "A slope of under 1 eV in the volume is within the method's error, so even its sign is unsure."]}, "run_times": {"this_property": ["r²SCAN+rVV10 relaxation in a fixed cell, 7 runs (10 atoms, 196 k-points): from 8 s (1 step) to 27 s (3 steps) on 16 vCPUs, summing to 2.0 min.", "r²SCAN+rVV10 single point with band energies, 3 runs (10 atoms, 50 k-points): from 11 s to 20 s (both of those: bands at 42 k-points) on 4 vCPUs, summing to 50 s.", "Together these used 35 vCPU-minutes."]}}